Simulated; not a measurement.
{"formula": "SiAsTe3", "space_group": "R-3", "property": "relaxed structure and formation energy", "method": {"name": "r²SCAN+rVV10", "program": "dft", "known_error": "On layered crystals in our tests, it missed measured formation enthalpies by 0.08 eV per atom and volumes by 1.9% on average."}, "notes": ["A learned potential took the relaxation's first steps, and DFT finished it. No distortion of lower symmetry was looked for, except any that an order of spins or orbitals brings, so the crystal may be unstable against one.", "The values with spin–orbit coupling rest on a further run, with no atom moved. All the others leave it out.", "The hull is built from a list of measured and predicted phases of these elements, in the same method. Most of those were relaxed by a learned potential and then loosely by DFT, which in a few left the potential's cell as it was.", "The formation energy is relative to diamond Si, grey As and trigonal Te.", "Our list of phases has no other structure of this formula, so none was compared.", "Without spin–orbit coupling, a narrow gap in r²SCAN+rVV10 of a compound of Sb, Te, Hg or Tl can be too wide as well as too narrow.", "With spin–orbit coupling a gap in r²SCAN+rVV10 is usually too narrow, so it needn't be nearer the real one than the gap without."], "structure": {"cell": {"a": 6.964, "c": 21.239}, "sites": [["Si", "6c", 0, 0, 0.0537], ["As", "6c", 0, 0, 0.3317], ["Te", "18f", 0.0026, 0.3488, 0.9128]], "relaxed_in": "r²SCAN+rVV10", "before_relaxation": {"source": "a guess, made by putting other elements into another crystal's structure, and relaxing or resizing it with learned potentials", "space_group": "R-3", "cell": {"a": 6.966, "c": 22.268}, "sites": [["Si", "6c", 0, 0, 0.0516], ["As", "6c", 0, 0, 0.3322], ["Te", "18f", 0.0012, 0.3475, 0.9158]]}}, "values": {"formation_energy_eV_per_atom": -0.054, "energy_above_hull_meV_per_atom": 2, "cohesive_energy_eV_per_atom": 3.13, "band_gap_eV": 0.78, "gap_is_direct": false, "least_direct_gap_eV": 0.89, "density_g_per_cm3": 5.43, "volume_Å3_per_atom": 29.73, "magnetic_order": "none", "formation_energy_with_spin_orbit_eV_per_atom": -0.048, "band_gap_with_spin_orbit_eV": 0.67, "least_direct_gap_with_spin_orbit_eV": 0.72, "dimensions_of_bonding": 2, "is_polar": false, "nearest_neighbours_Å": {"Si–Si": 2.28, "Si–Te": 2.52, "As–Te": 2.9}, "neighbours": {"Si": "1 Si at 2.28 Å and 3 Te at 2.52 Å [SiTe₃, with angles of 112°]", "As": "6 Te (3 at 2.90 and 3 at 2.97 Å)", "Te": "1 Si at 2.52 Å and 2 As at 2.90 and 2.97 Å"}, "lowest_mixture_of_other_formulas": [{"formula": "Te", "share_of_atoms": 0.4}, {"formula": "SiAs2", "space_group": "Pbam", "share_of_atoms": 0.3, "formation_energy_eV_per_atom": -0.104, "structure_is_from": "the Materials Project"}, {"formula": "SiTe2", "space_group": "P2_1/c", "share_of_atoms": 0.3, "formation_energy_eV_per_atom": -0.082, "structure_is_by_analogy": true}], "energy_above_that_mixture_meV_per_atom": 2}, "notes_on_the_results": {"notes": ["The strongest bonds, judged by their lengths, form layers, and the shortest contact between those is Te–Te at 4.08 Å.", "The relaxed crystal is itself among the listed phases, one built by analogy with a form of SbSiTe₃.", "No moments survive from a start with parallel spins.", "The band gap is indirect, from a point near k = (0.18, −0.06, 1.3) to the zone-boundary point k = (0, 0, 1.5). At their nearest, the two edges' k-points lie 0.17 Å⁻¹ apart. The least direct gap lies at the zone-boundary point k = (0, 0, 1.5). Here k is in the reciprocal axes of the conventional cell."]}, "run_times": {"relaxation_and_ground_state": ["The learned potential PET-MAD, first guess at the structure, which DFT may not use (10 atoms): 16 s on 4 vCPUs (Intel Xeon).", "r²SCAN+rVV10 single point, 2 runs (10 atoms, 50 k-points): 12 s and 30 s (spin-polarised) on 4 vCPUs (AMD EPYC).", "r²SCAN+rVV10 relaxation, 2 runs (10 atoms): 21 s (162 k-points, 2 steps) and 44 s (81 k-points, 9 steps) on 16 vCPUs (AMD EPYC).", "r²SCAN+rVV10 single point with band energies, 3 runs (10 atoms, 98 k-points): from 10 s (bands at 45 k-points) to 15 s (bands at 67 k-points) on 16 vCPUs, summing to 39 s.", "r²SCAN+rVV10 single point with band energies (10 atoms, 98 k-points, bands at 19 k-points): 16 s on 4 vCPUs (AMD EPYC).", "r²SCAN+rVV10+SOC single point with band energies, 2 runs (10 atoms, 50 k-points): 29 s (bands at 9 k-points) and 5.5 min (with a search for the band edges) on 16 vCPUs.", "Together these used 2.1 vCPU-hours."]}}